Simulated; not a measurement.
{"material": "CuAu(101) on W₂C(111) (ζ-Fe₂N structure)", "family": "metal films on conducting carbides and nitrides", "design": {"metal": "CuAu(101)", "substrate": "W2C(111)"}, "interface": "CuAu(101) on W₂C(111) (ζ-Fe₂N structure)", "metal_structure": "L1₀", "model": "A clean film on a clean face, at 0 K. It is strained to a common cell with at least six of its atoms to a layer, and never to a smaller one or a multiple of that, even where the two lattices match, so it usually meets the face at many different sites. The work of adhesion is the work to part them, or twice the metal's surface energy if that is less. The contact angle follows from it by the Young–Dupré equation.", "method": "r²SCAN+rVV10 with PAW at 450 eV, in the DFT code. The learned potential PET-MAD searched for the face's reconstruction and the film's placing, and DFT relaxed the lowest that it found, with the ceramic's lower half held and the film's outer layers rigid. There is no dipole correction. Each material's crystal and surface energy, and an insulator's band edges, were calculated once beforehand, and aren't among this design's timed runs.", "check_against_measurements": {"summary": "The work of adhesion was compared with published wetting, mostly read at second hand (Samsonov 1980, Xiao 1996, Nicholas 1998, Frage 2002, and others). Nearly all is of liquid drops, whose works were divided by 0.78, the median ratio of the liquids' measured tensions to the calculated surface energies. Only six pairs on these crystals were scored, too few for a verdict. Changes between Ag, Cu, Co and Ni on TiN were 0.89 J/m² off, against 1.68 for predicting none. The one change of substrate was 2.7 J/m² off, against a single doubtful angle for Co on ZrN, so the least change is supported only for a change of metal. On TiN and TiC, Ag, Cu, Co and Sn came out 0.5 to 1.2 J/m² too high. Pairs that reacted in the laboratory or were disputed were left out, though some are allowed here, such as Co on TiC. The angle was not scored, and the height is unchecked. Those six are all on the rock salt structure. Two that were found later, Cu on Mo₂C and Ag on Ti₂SnC, were missed by 0.1 and 0.2 J/m². The second was calculated to wet fully, so its value is just twice silver's surface energy. The other structures are unchecked, as are films of Sb, Bi and compounds.", "properties": {"work of adhesion": {"bar": "missed, with an error in a change of 1.30 J/m² where at most 0.45 was allowed, on 4 independent changes where 8 were needed", "least_change_taken_as_resolved": "1.5 J/m²"}}}, "warnings": ["The film is perfectly ordered, and none of its elements is let gather at a face. Its contact angle is only formal."], "caution": "Some of these results are doubtful; see the notes after them.", "work_of_adhesion_J_per_m2": 2.81, "work_to_part_J_per_m2": 2.99, "work_to_part_before_sides_relax_J_per_m2": 3.86, "work_to_part_by_PET_MAD_J_per_m2": 2.24, "given_back_as_sides_relax_J_per_m2": {"film": 0.68, "ceramic": 0.19}, "contact_angle_degrees": 0, "metal_surface_energy_J_per_m2": 1.41, "ceramic_surface_energy_mean_of_both_faces_J_per_m2": 3.06, "first_layer_above_highest_ceramic_atom_angstrom": 1.56, "first_layer_to_nearest_ceramic_atom": {"Au–W": {"least_angstrom": 2.53, "mean_angstrom": 2.81, "film_atoms": 11, "film_atoms_near_the_least": 8, "near_means_within_angstrom": 0.35}, "Au–C": {"least_angstrom": 2.43, "mean_angstrom": 3.23, "film_atoms": 11, "film_atoms_near_the_least": 1, "near_means_within_angstrom": 0.35}, "Cu–W": {"least_angstrom": 2.5, "mean_angstrom": 2.67, "film_atoms": 11, "film_atoms_near_the_least": 11, "near_means_within_angstrom": 0.35}, "Cu–C": {"least_angstrom": 2.02, "mean_angstrom": 2.84, "film_atoms": 11, "film_atoms_near_the_least": 4, "near_means_within_angstrom": 0.35}}, "in_the_top_angstrom_of_a_cell_of_the_bare_face": "3 W and 3 C", "area_angstrom2": 147.2, "film_principal_strains": [0.0377, -0.0009], "angle_as_laid_between_film_shortest_in_plane_bond_and_face_shortest_repeat_degrees": 43.6, "k_mesh": [2, 2, 1], "crystals": ["W₂C is indexed in Pbcn, with a = 4.710 Å, b = 6.064 Å, c = 5.195 Å, as DFT relaxed it. It started from the Materials Project's entry mp-2034, which PET-MAD relaxed first.", "CuAu is indexed in P4/mmm, with a = 2.845 Å, c = 3.533 Å, as DFT relaxed it. It started from the Crystallography Open Database's entry 9004223, which PET-MAD relaxed first."], "structure_relaxed_by_PET_MAD": {"cell_angstrom": [[-10.176, 6.997, 0.0], [-10.861, -6.997, 0.0], [0.0, 0.0, 27.651]], "elements": ["W", "W", "W", "W", "W", "W", "C", "C", "C", "C", "C", "C", "W", "W", "W", "W", "W", "W", "C", "C", "C", "C", "C", "C", "W", "W", "W", "W", "W", "W", "W", "W", "W", "W", "W", "W", "W", "W", "W", "W", "W", "W", "C", "C", "C", "C", "C", "C", "W", "W", "W", "W", "W", "W", "C", "C", "C", "C", "C", "C", "W", "W", "W", "W", "W", "W", "W", "W", "W", "W", "W", "W", "W", "W", "W", "W", "W", "W", "C", "C", "C", "C", "C", "C", "W", "W", "W", "W", "W", "W", "C", "C", "C", "C", "C", "C", "W", "W", "W", "W", "W", "W", "W", "W", "W", "W", "W", "W", "Cu", "Cu", "Cu", "Cu", "Cu", "Cu", "Cu", "Cu", "Cu", "Cu", "Cu", "Au", "Au", "Au", "Au", "Au", "Au", "Au", "Au", "Au", "Au", "Au", "Cu", "Cu", "Cu", "Cu", "Cu", "Cu", "Cu", "Cu", "Cu", "Cu", "Cu", "Au", "Au", "Au", "Au", "Au", "Au", "Au", "Au", "Au", "Au", "Au", "Cu", "Cu", "Cu", "Cu", "Cu", "Cu", "Cu", "Cu", "Cu", "Cu", "Cu", "Au", "Au", "Au", "Au", "Au", "Au", "Au", "Au", "Au", "Au", "Au", "Cu", "Cu", "Cu", "Cu", "Cu", "Cu", "Cu", "Cu", "Cu", "Cu", "Cu", "Au", "Au", "Au", "Au", "Au", "Au", "Au", "Au", "Au", "Au", "Au"], "positions_angstrom": [[-3.513, -0.291, 5.623], [-17.538, -0.291, 5.623], [-10.526, -0.291, 5.623], [-11.383, 4.711, 5.773], [-15.232, -2.286, 5.773], [-8.219, -2.286, 5.773], [-11.822, 1.266, 5.622], [-4.809, 1.266, 5.622], [-18.834, 1.266, 5.622], [-13.462, 4.571, 5.5], [-17.311, -2.426, 5.5], [-10.298, -2.426, 5.5], [-5.278, -2.539, 6.158], [-8.442, 4.457, 6.158], [-12.291, -2.539, 6.158], [-13.206, 2.601, 6.373], [-6.193, 2.601, 6.373], [-10.042, -4.396, 6.373], [-9.911, 6.001, 6.308], [-13.76, -0.995, 6.308], [-6.747, -0.995, 6.308], [-8.292, 2.38, 6.342], [-12.141, -4.617, 6.342], [-15.304, 2.38, 6.342], [-10.363, 2.369, 6.717], [-14.212, -4.628, 6.717], [-7.2, -4.628, 6.717], [-8.231, 0.372, 6.924], [-1.218, 0.372, 6.924], [-15.243, 0.372, 6.924], [-12.348, 0.063, 7.44], [-5.336, 0.063, 7.44], [-19.361, 0.063, 7.44], [-3.042, -1.857, 7.73], [-17.068, -1.857, 7.73], [-10.055, -1.857, 7.73], [-10.394, 4.931, 8.267], [-14.243, -2.066, 8.267], [-7.23, -2.066, 8.267], [-15.178, 3.022, 8.517], [-8.165, 3.022, 8.517], [-12.014, -3.974, 8.517], [-10.246, 2.855, 8.732], [-14.095, -4.141, 8.732], [-7.082, -4.141, 8.732], [-1.654, -0.592, 8.719], [-15.679, -0.592, 8.719], [-8.666, -0.592, 8.719], [-12.328, 2.727, 8.983], [-5.315, 2.727, 8.983], [-9.164, -4.27, 8.983], [-10.08, 0.824, 9.302], [-3.067, 0.824, 9.302], [-17.092, 0.824, 9.302], [-13.748, 4.201, 9.532], [-6.735, 4.201, 9.532], [-10.584, -2.795, 9.532], [-12.166, 0.703, 9.532], [-5.153, 0.703, 9.532], [-19.178, 0.703, 9.532], [-14.254, 0.552, 9.777], [-7.237, 0.561, 9.756], [-11.09, -6.436, 9.747], [-5.046, -1.365, 10.039], [-19.065, -1.354, 10.031], [-12.053, -1.358, 10.054], [-12.266, 5.303, 10.507], [-16.108, -1.692, 10.506], [-9.102, -1.681, 10.505], [-10.093, 3.507, 10.745], [-13.939, -3.473, 10.734], [-6.918, -3.463, 10.727], [-14.255, 3.146, 11.24], [-7.244, 3.187, 11.254], [-11.103, -3.811, 11.25], [-11.989, 1.263, 11.587], [-4.964, 1.252, 11.609], [-19.0, 1.291, 11.573], [-14.092, 1.069, 11.801], [-7.082, 1.084, 11.757], [-10.922, -5.923, 11.744], [-14.071, 3.8, 13.393], [-7.038, 3.908, 13.446], [-10.886, -3.138, 13.464], [-9.203, 0.934, 11.969], [-2.174, 0.935, 11.995], [-16.233, 0.926, 11.982], [-10.061, 5.962, 12.18], [-13.931, -1.012, 12.306], [-6.907, -0.987, 12.282], [-10.571, 2.374, 12.602], [-3.549, 2.396, 12.566], [-7.404, -4.588, 12.562], [-1.972, -1.069, 12.614], [-16.009, -1.061, 12.586], [-8.978, -1.031, 12.615], [-4.045, -1.296, 12.543], [-18.085, -1.215, 12.611], [-11.039, -1.256, 12.597], [-12.029, 3.826, 12.968], [-15.849, -3.131, 12.979], [-8.847, -3.108, 12.924], [-9.13, 3.642, 13.335], [-12.976, -3.354, 13.324], [-5.965, -3.384, 13.342], [-14.107, 1.784, 13.711], [-7.002, 1.868, 13.626], [-10.767, -5.155, 13.614], [-27.361, 4.801, 15.305], [-24.511, 4.399, 15.397], [-12.584, 2.442, 15.603], [-21.647, 3.868, 15.528], [-20.466, 8.234, 15.408], [-18.826, 2.906, 15.469], [-17.719, 7.372, 15.666], [-15.984, 2.336, 15.629], [-26.447, -0.108, 14.452], [-22.529, -0.394, 14.455], [-19.893, -1.004, 14.636], [-26.24, 2.348, 15.606], [-23.455, 1.842, 15.517], [-22.579, 6.77, 14.793], [-20.708, 1.025, 16.006], [-19.776, 5.706, 15.479], [-17.891, 0.4, 15.392], [-17.008, 4.87, 15.507], [-15.137, -0.12, 15.454], [-13.812, 5.073, 15.461], [-10.841, 4.321, 15.517], [-29.378, 2.932, 15.833], [-27.723, 2.968, 17.797], [-24.899, 2.357, 17.798], [-23.79, 6.831, 17.63], [-22.241, 1.728, 17.864], [-21.072, 6.15, 17.656], [-19.056, 1.066, 17.816], [-18.186, 5.553, 17.742], [-16.444, 0.484, 17.697], [-15.292, 4.903, 17.676], [-12.466, 4.254, 17.683], [-20.562, -3.4, 17.854], [-25.836, 4.939, 17.638], [-23.008, 4.339, 17.687], [-11.594, 1.686, 17.769], [-20.153, 3.632, 17.709], [-18.991, 8.054, 17.813], [-17.28, 3.062, 17.756], [-26.903, 0.444, 17.694], [-14.383, 2.409, 17.688], [-24.12, -0.183, 17.591], [-21.312, -0.879, 17.785], [-18.49, -1.53, 17.59], [-16.944, -1.345, 19.935], [-24.283, 5.016, 19.935], [-12.932, 2.471, 19.935], [-21.445, 4.379, 19.935], [-20.271, 8.832, 19.935], [-18.608, 3.743, 19.935], [-28.295, 1.199, 19.935], [-15.77, 3.107, 19.935], [-25.457, 0.563, 19.935], [-22.619, -0.073, 19.935], [-19.782, -0.709, 19.935], [-26.289, 3.107, 19.935], [-23.451, 2.471, 19.935], [-22.277, 6.924, 19.935], [-20.613, 1.835, 19.935], [-19.439, 6.288, 19.935], [-17.776, 1.199, 19.935], [-16.602, 5.652, 19.935], [-14.938, 0.563, 19.935], [-13.764, 5.016, 19.935], [-21.788, -2.617, 19.935], [-29.126, 3.743, 19.935], [-27.582, 3.9, 22.151], [-24.745, 3.264, 22.151], [-13.394, 0.72, 22.151], [-21.907, 2.628, 22.151], [-20.733, 7.08, 22.151], [-19.069, 1.992, 22.151], [-17.895, 6.444, 22.151], [-16.232, 1.356, 22.151], [-15.058, 5.808, 22.151], [-23.081, -1.825, 22.151], [-20.244, -2.461, 22.151], [-25.576, 5.808, 22.151], [-22.739, 5.172, 22.151], [-11.388, 2.628, 22.151], [-19.901, 4.536, 22.151], [-29.588, 1.992, 22.151], [-17.064, 3.9, 22.151], [-26.751, 1.356, 22.151], [-14.226, 3.264, 22.151], [-23.913, 0.72, 22.151], [-21.075, 0.083, 22.151], [-18.238, -0.553, 22.151]]}, "structure_relaxed_by_DFT": {"cell_angstrom": [[-10.176, 6.997, 0.0], [-10.861, -6.997, 0.0], [0.0, 0.0, 27.651]], "elements": ["W", "W", "W", "W", "W", "W", "C", "C", "C", "C", "C", "C", "W", "W", "W", "W", "W", "W", "C", "C", "C", "C", "C", "C", "W", "W", "W", "W", "W", "W", "W", "W", "W", "W", "W", "W", "W", "W", "W", "W", "W", "W", "C", "C", "C", "C", "C", "C", "W", "W", "W", "W", "W", "W", "C", "C", "C", "C", "C", "C", "W", "W", "W", "W", "W", "W", "W", "W", "W", "W", "W", "W", "W", "W", "W", "W", "W", "W", "C", "C", "C", "C", "C", "C", "W", "W", "W", "W", "W", "W", "C", "C", "C", "C", "C", "C", "W", "W", "W", "W", "W", "W", "W", "W", "W", "W", "W", "W", "Cu", "Cu", "Cu", "Cu", "Cu", "Cu", "Cu", "Cu", "Cu", "Cu", "Cu", "Au", "Au", "Au", "Au", "Au", "Au", "Au", "Au", "Au", "Au", "Au", "Cu", "Cu", "Cu", "Cu", "Cu", "Cu", "Cu", "Cu", "Cu", "Cu", "Cu", "Au", "Au", "Au", "Au", "Au", "Au", "Au", "Au", "Au", "Au", "Au", "Cu", "Cu", "Cu", "Cu", "Cu", "Cu", "Cu", "Cu", "Cu", "Cu", "Cu", "Au", "Au", "Au", "Au", "Au", "Au", "Au", "Au", "Au", "Au", "Au", "Cu", "Cu", "Cu", "Cu", "Cu", "Cu", "Cu", "Cu", "Cu", "Cu", "Cu", "Au", "Au", "Au", "Au", "Au", "Au", "Au", "Au", "Au", "Au", "Au"], "positions_angstrom": [[-3.513, -0.291, 5.623], [-17.538, -0.291, 5.623], [-10.526, -0.291, 5.623], [-11.383, 4.711, 5.773], [-15.232, -2.286, 5.773], [-8.219, -2.286, 5.773], [-11.822, 1.266, 5.622], [-4.809, 1.266, 5.622], [-18.834, 1.266, 5.622], [-13.462, 4.571, 5.5], [-17.311, -2.426, 5.5], [-10.298, -2.426, 5.5], [-5.278, -2.539, 6.158], [-8.442, 4.457, 6.158], [-12.291, -2.539, 6.158], [-13.206, 2.601, 6.373], [-6.193, 2.601, 6.373], [-10.042, -4.396, 6.373], [-9.911, 6.001, 6.308], [-13.76, -0.995, 6.308], [-6.747, -0.995, 6.308], [-8.292, 2.38, 6.342], [-12.141, -4.617, 6.342], [-15.304, 2.38, 6.342], [-10.363, 2.369, 6.717], [-14.212, -4.628, 6.717], [-7.2, -4.628, 6.717], [-8.231, 0.372, 6.924], [-1.218, 0.372, 6.924], [-15.243, 0.372, 6.924], [-12.348, 0.063, 7.44], [-5.336, 0.063, 7.44], [-19.361, 0.063, 7.44], [-3.042, -1.857, 7.73], [-17.068, -1.857, 7.73], [-10.055, -1.857, 7.73], [-10.394, 4.931, 8.267], [-14.243, -2.066, 8.267], [-7.23, -2.066, 8.267], [-15.178, 3.022, 8.517], [-8.165, 3.022, 8.517], [-12.014, -3.974, 8.517], [-10.246, 2.855, 8.732], [-14.095, -4.141, 8.732], [-7.082, -4.141, 8.732], [-1.654, -0.592, 8.719], [-15.679, -0.592, 8.719], [-8.666, -0.592, 8.719], [-12.328, 2.727, 8.983], [-5.315, 2.727, 8.983], [-9.164, -4.27, 8.983], [-10.08, 0.824, 9.302], [-3.067, 0.824, 9.302], [-17.092, 0.824, 9.302], [-13.748, 4.201, 9.532], [-6.735, 4.201, 9.532], [-10.584, -2.795, 9.532], [-12.166, 0.703, 9.532], [-5.153, 0.703, 9.532], [-19.178, 0.703, 9.532], [-14.256, 0.562, 9.768], [-7.242, 0.572, 9.743], [-11.089, -6.421, 9.732], [-5.037, -1.368, 10.057], [-19.057, -1.355, 10.05], [-12.045, -1.355, 10.075], [-12.248, 5.304, 10.487], [-16.098, -1.695, 10.485], [-9.092, -1.689, 10.493], [-10.072, 3.546, 10.72], [-13.913, -3.444, 10.736], [-6.904, -3.442, 10.731], [-14.244, 3.157, 11.24], [-7.243, 3.194, 11.244], [-11.098, -3.793, 11.247], [-12.023, 1.292, 11.554], [-4.989, 1.26, 11.594], [-19.019, 1.304, 11.571], [-14.097, 1.084, 11.796], [-7.095, 1.092, 11.74], [-10.934, -5.888, 11.732], [-14.079, 3.806, 13.399], [-7.055, 3.916, 13.414], [-10.903, -3.136, 13.426], [-9.212, 0.966, 11.959], [-2.186, 0.992, 11.979], [-16.231, 0.967, 11.981], [-10.088, 6.015, 12.178], [-13.953, -1.001, 12.267], [-6.934, -0.975, 12.313], [-10.563, 2.429, 12.57], [-3.573, 2.426, 12.58], [-7.418, -4.575, 12.589], [-2.001, -1.028, 12.568], [-16.04, -1.032, 12.547], [-9.015, -1.018, 12.564], [-4.073, -1.277, 12.569], [-18.121, -1.193, 12.628], [-11.089, -1.21, 12.665], [-12.047, 3.87, 12.949], [-15.875, -3.113, 12.98], [-8.852, -3.095, 12.922], [-9.129, 3.677, 13.344], [-13.006, -3.331, 13.349], [-5.966, -3.372, 13.336], [-14.032, 1.784, 13.714], [-7.012, 1.884, 13.61], [-10.791, -5.142, 13.62], [-27.463, 4.697, 15.279], [-24.705, 4.369, 15.345], [-12.784, 2.637, 15.703], [-21.345, 4.159, 15.42], [-21.385, 8.391, 14.18], [-18.963, 2.8, 15.423], [-17.648, 7.427, 15.659], [-16.053, 2.359, 15.571], [-26.5, -0.168, 14.457], [-22.665, -0.32, 14.44], [-20.028, -0.959, 14.604], [-26.269, 2.266, 15.578], [-23.448, 1.949, 15.539], [-22.88, 6.388, 14.961], [-20.81, 1.006, 16.0], [-20.022, 6.478, 15.361], [-17.985, 0.356, 15.269], [-17.443, 4.881, 15.278], [-15.336, -0.134, 15.308], [-13.86, 5.117, 15.427], [-10.916, 4.365, 15.483], [-29.618, 2.784, 15.77], [-27.86, 2.855, 17.699], [-24.988, 2.285, 17.757], [-23.921, 6.716, 17.547], [-22.344, 1.591, 17.855], [-21.14, 5.984, 17.629], [-19.105, 0.948, 17.736], [-18.312, 5.484, 17.632], [-16.557, 0.413, 17.618], [-15.412, 4.825, 17.546], [-12.565, 4.174, 17.66], [-20.71, -3.518, 17.794], [-25.95, 4.872, 17.599], [-23.08, 4.223, 17.516], [-11.719, 1.543, 17.673], [-20.236, 3.508, 17.66], [-19.11, 7.956, 17.738], [-17.376, 3.038, 17.653], [-26.965, 0.372, 17.679], [-14.51, 2.312, 17.644], [-24.208, -0.241, 17.562], [-21.391, -0.96, 17.722], [-18.598, -1.629, 17.516], [-17.041, -1.391, 19.839], [-24.38, 4.97, 19.839], [-13.029, 2.425, 19.839], [-21.542, 4.334, 19.839], [-20.368, 8.786, 19.839], [-18.704, 3.698, 19.839], [-28.391, 1.153, 19.839], [-15.866, 3.061, 19.839], [-25.554, 0.517, 19.839], [-22.716, -0.119, 19.839], [-19.878, -0.755, 19.839], [-26.385, 3.061, 19.839], [-23.548, 2.425, 19.839], [-22.374, 6.878, 19.839], [-20.71, 1.789, 19.839], [-19.536, 6.242, 19.839], [-17.872, 1.153, 19.839], [-16.698, 5.606, 19.839], [-15.035, 0.517, 19.839], [-13.86, 4.97, 19.839], [-21.884, -2.663, 19.839], [-29.223, 3.698, 19.839], [-27.679, 3.854, 22.055], [-24.842, 3.218, 22.055], [-13.491, 0.674, 22.055], [-22.004, 2.582, 22.055], [-20.83, 7.034, 22.055], [-19.166, 1.946, 22.055], [-17.992, 6.398, 22.055], [-16.328, 1.31, 22.055], [-15.154, 5.762, 22.055], [-23.178, -1.871, 22.055], [-20.34, -2.507, 22.055], [-25.673, 5.762, 22.055], [-22.836, 5.126, 22.055], [-11.485, 2.582, 22.055], [-19.998, 4.49, 22.055], [-29.685, 1.946, 22.055], [-17.16, 3.854, 22.055], [-26.847, 1.31, 22.055], [-14.322, 3.218, 22.055], [-24.01, 0.674, 22.055], [-21.172, 0.038, 22.055], [-18.334, -0.598, 22.055]]}, "work_of_adhesion_is_capped": "The calculated work to part is larger than the metal's own work of cohesion, so the work of adhesion is the latter. The work to part is the interface's, and a margin of under about 0.1 J/m² doesn't settle which would break first.", "notes_on_the_results": {"warnings": ["The first layer's atoms have moved sideways against one another by 0.5 Å in rms, so that layer has turned or rearranged under the rest of the film, and the results are for that structure. In PET-MAD this placing takes 2.24 J/m² to part, against a median of 2.24 for all 16.", "The first layer has been pulled out of shape. For 1 of its 11 Cu, the nearest atom of the film's other layers is 3.53 Å away, against 2.69 Å as it was laid. Parting the film just behind that layer wasn't calculated."]}, "run_times": ["search of a film's placings with PET-MAD (196 atoms): 322 s on 16 vCPUs (AMD EPYC).", "r²SCAN+rVV10 relaxation of a slab, 5 runs (88 to 196 atoms): 88 to 3,900 s each on 16 vCPUs (AMD EPYC, Intel Xeon)."]}